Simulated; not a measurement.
{"formula": "Li2ThSnSe4", "space_group": "P2/m", "property": "effective masses", "method": {"name": "r²SCAN+rVV10 without spin–orbit coupling or phonons, as the bare bands' conductivity masses, averaged over each edge's carriers at 300 K", "program": "The DFT code and BoltzTraP2 26.3.1", "known_error": "We have no test on the bands of thorium, whose masses depend strongly on the functional."}, "notes": ["A carrier's mass is the harmonic mean over directions.", "The distance to the next band is the least at one k-point, among the states within 0.1 eV of the edge.", "In reality an actinide's 5f bands are much changed by spin–orbit coupling and by correlation, which are left out, so the figures for any edge that is made of them are only a rough guide.", "Coordinates of k are in the reciprocal axes of the conventional cell."], "caution": "The crystal's structure or ground state is in some doubt; see the notes after the results.", "values": {"electron_mass_mₑ": 0.82, "electron_masses_by_direction_mₑ": {"at 3° from [101]": 0.54, "along b": 0.62, "at 2° from [10−1]": 5.0}, "electron_density_of_states_mass_mₑ": 1.1, "effective_density_of_conduction_states_at_300_K_per_cm3": 2.9e+19, "conduction_bottom_at": "Γ", "distance_to_the_next_conduction_band_eV": 0.48, "hole_mass_mₑ": 0.58, "hole_masses_by_direction_mₑ": {"at 3° from the normal to the ab plane": 0.36, "along b": 0.58, "at 3° from a": 1.4}, "hole_density_of_states_mass_mₑ": 2.4, "effective_density_of_valence_states_at_300_K_per_cm3": 9.4e+19, "valence_top_at": "zone-boundary point k = (0, 0.5, 0)", "distance_to_the_next_valence_band_eV": 1.2}, "structure": {"cell": {"a": 6.805, "b": 4.201, "c": 7.332, "beta": 110.22}, "sites": [["Li", "1a", 0, 0, 0], ["Li", "1f", 0, 0.5, 0.5], ["Th", "1e", 0.5, 0.5, 0], ["Sn", "1g", 0.5, 0, 0.5], ["Se", "2m", 0.2409, 0, 0.7528], ["Se", "2n", 0.2413, 0.5, 0.2373]], "relaxed_in": "r²SCAN+rVV10", "starting_structure": "a calculated one from the Alexandria database"}, "ground_state": {"method": "r²SCAN+rVV10", "program": "dft", "energy_above_hull_meV_per_atom": 51, "magnetic_order": "none"}, "notes_on_the_results": {"notes": ["The remaining notes are on the crystal's structure and ground state.", "At its size, the gap in r²SCAN+rVV10 is typically 20 to 40% too narrow, by our tests, and can be under half the real one."]}, "run_times": {"this_property": ["r²SCAN+rVV10 single point with band energies, 2 runs (8 atoms, 48 k-points): 10 s (bands at 1 k-point) and 23 s (bands at 84 k-points) on 4 vCPUs (Intel Xeon).", "r²SCAN+rVV10 single point with band energies, 4 runs (8 atoms, 48 k-points): from 7 s (bands at 286 k-points) to 14 s (bands at 320 k-points) on 16 vCPUs (Intel Xeon), summing to 46 s.", "BoltzTraP2, band interpolation and Boltzmann transport (8 atoms, 2 bands, 598 irreducible k-points): 5 s on 4 vCPUs (AMD EPYC).", "Together these used 15 vCPU-minutes."]}}